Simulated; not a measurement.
{"formula": "Na2Ni(PO4)F", "space_group": "P2_1/c", "property": "band gap", "method": {"name": "HSE06, without phonons or spin–orbit coupling", "program": "dft", "known_error": "In our tests on 44 magnetic insulators of 3d metals, HSE06 missed the measured gap, mostly an edge of absorption, by 0.7 eV on average, and was usually too wide."}, "notes": ["The least direct gap is taken within one spin.", "Excitations within a partly filled d shell can absorb light far below this gap.", "Coordinates of k are in the reciprocal axes of the conventional cell.", "The remaining notes are on the crystal's structure and ground state.", "r²SCAN+U can choose the wrong magnetic order, or give one to a crystal that really has none."], "caution": "The crystal's structure or ground state is in some doubt; see the notes after the results.", "structure": {"cell": {"a": 13.445, "b": 5.18, "c": 13.702, "beta": 120.53}, "sites": [["Na", "4e", 0.0818, 0.2282, 0.4129], ["Na", "4e", 0.1709, 0.737, 0.0806], ["Na", "4e", 0.3294, 0.2378, 0.6606], ["Na", "4e", 0.418, 0.74, 0.5811], ["Ni", "4e", 0.1769, 0.7141, 0.352], ["Ni", "4e", 0.3228, 0.2218, 0.9252], ["P", "4e", 0.0881, 0.1996, 0.177], ["P", "4e", 0.4116, 0.7066, 0.8383], ["O", "4e", 0.0418, 0.7368, 0.879], ["O", "4e", 0.1071, 0.5952, 0.7006], ["O", "4e", 0.132, 0.2141, 0.5993], ["O", "4e", 0.1533, 0.1588, 0.7929], ["O", "4e", 0.3454, 0.6491, 0.3875], ["O", "4e", 0.3678, 0.7122, 0.2162], ["O", "4e", 0.3935, 0.0881, 0.3449], ["O", "4e", 0.4587, 0.2288, 0.0886], ["F", "4e", 0.2477, 0.0046, 1], ["F", "4e", 0.2526, 0.5055, 0.9717]], "relaxed_in": "r²SCAN+U (U = 2.4 eV on Ni)", "starting_structure": "a measured one from the Crystallography Open Database"}, "values": {"band_gap_eV": 5.6, "gap_type": "between opposite spins", "valence_top_at": "Γ", "conduction_bottom_at": "zone-boundary point k = (0.5, 0, 0)", "least_direct_gap_eV": 5.77, "least_direct_gap_at": "zone-boundary point k = (0.5, 0, 0)", "sizes_of_the_largest_moments_within_atomic_spheres_μB": {"Ni": 1.75}}, "ground_state": {"method": "r²SCAN+U", "program": "dft", "energy_above_hull_meV_per_atom": 0, "band_gap_eV": 4.29, "magnetic_order": "ferromagnetic", "kind_of_order_is_decided_in_this_method": false}, "notes_on_the_results": {"notes": ["The valence top is in the majority spin, and the conduction bottom in the other.", "At their nearest, the two edges' k-points lie 0.27 Å⁻¹ apart.", "The remaining notes are on the crystal's structure and ground state.", "The magnetic order is undecided, since the lowest states are too close to rank with confidence.", "The gap depends on the order: in r²SCAN+U and on the same k-points, another state, with opposed spins and no net moment, has a gap that is 0.09 eV wider."]}, "run_times": {"this_property": ["HSE06 single point with band energies (72 atoms, 8 k-points, bands at 1 k-point, spin-polarised): 2.2 min on 32 vCPUs (Intel Xeon)."]}}